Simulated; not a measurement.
{"formula": "C7H3BaNO4", "space_group": "C2/c", "property": "spin–orbit splittings at the band edges", "method": {"name": "r²SCAN with spin–orbit coupling", "program": "dft", "known_error": "In our tests on 11 semiconductors with no atom heavier than tellurium, r²SCAN's split-off energies were typically 5% under the measured ones (in Carrier and Wei, arXiv:cond-mat/0403409), while its gaps are usually too narrow, and its spin splittings have had only one test against measurement (Sakano et al., arXiv:1205.3005)."}, "notes": ["The bands, and so the gap, were made self-consistent with spin–orbit coupling, with no atom moved.", "The crystal has an inversion, which with time reversal keeps every level twofold, so no band's spins are split.", "Coordinates of k are in the reciprocal axes of the conventional cell.", "The remaining notes are on the crystal's structure and ground state.", "The gap in r²SCAN+rVV10 is typically 20 to 30% too narrow, by our tests."], "structure": {"cell": {"a": 11.668, "b": 7.127, "c": 17.417, "beta": 93.21}, "sites": [["Ba", "8f", 0.1671, 0.145, 0.1942], ["C", "8f", 0.0391, 0.2112, 0.9036], ["C", "8f", 0.053, 0.2872, 0.4592], ["C", "8f", 0.0683, 0.2954, 0.5969], ["C", "8f", 0.0968, 0.1764, 0.9742], ["C", "8f", 0.1059, 0.3181, 0.3828], ["C", "8f", 0.1139, 0.3362, 0.5268], ["C", "8f", 0.1356, 0.3398, 0.6707], ["O", "8f", 0.0589, 0.2362, 0.3249], ["O", "8f", 0.1284, 0.2273, 0.7261], ["O", "8f", 0.1931, 0.4204, 0.3825], ["O", "8f", 0.1977, 0.4848, 0.6726], ["N", "8f", 0.0522, 0.2098, 0.0416], ["H", "8f", 0.0771, 0.1765, 0.85], ["H", "8f", 0.1826, 0.1166, 0.9766], ["H", "8f", 0.1971, 0.4015, 0.5243]], "relaxed_in": "r²SCAN+rVV10", "starting_structure": "a measured one from the Crystallography Open Database"}, "values": {"r²SCAN_gap_without_the_coupling_eV": 3.43, "r²SCAN_gap_with_the_coupling_eV": 3.43, "valence_top_at": "zone-boundary point k = (0.5, 0.5, 0)", "conduction_bottom_at": "zone-boundary point k = (1, 0, 0)", "valence_spin_splitting_meV": 0, "valence_spin_splitting_coefficient_α_eV_Å": 0, "conduction_spin_splitting_meV": 0, "conduction_spin_splitting_coefficient_α_eV_Å": 0}, "ground_state": {"method": "r²SCAN+rVV10", "program": "dft", "energy_above_hull_meV_per_atom": 190, "magnetic_order": "none"}, "notes_on_the_results": {"notes": ["Without the coupling, neither edge is a threefold level that lies clear of the other bands, so no split-off energy is given."]}, "run_times": {"this_property": ["r²SCAN single point, 2 runs (64 atoms): 9 s (16 k-points) and 20 s (72 k-points) on 16 vCPUs (AMD EPYC).", "r²SCAN single point with band energies, 2 runs (64 atoms, 16 k-points): 18 s (bands at 34 k-points) and 18 s (bands at 28 k-points) on 16 vCPUs (AMD EPYC).", "r²SCAN+SOC single point with band energies (64 atoms, 16 k-points, with a search for the band edges over many further k-points): 42 s on 16 vCPUs (AMD EPYC).", "Together these used 29 vCPU-minutes."]}}